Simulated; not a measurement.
{"formula": "Rb2Cu2ZrTe4", "space_group": "C222", "property": "orbital make-up of the electronic states", "method": {"name": "r²SCAN+rVV10, with Löwdin's projections of the states", "program": "our DFT code", "known_error": "In our tests on 61 crystals, our DFT code and VASP agreed within 0.05 eV on a centre and 1 point on a share nine times in ten, but another choice of orbitals often changes a share by 10 to 60% of itself, and typically moves a centre by 0.1 eV, or by 0.3 for an early metal's d and 0.7 for a metal's p."}, "notes": ["Our DFT code projects the states on free atoms' orbitals, made orthogonal by Löwdin's method, and our own script averages over energy, so counts and shares are approximate.", "A shell's centre is the mean energy of the middle 80% of its filled states, over all its element's atoms, and its marks are the means around their 10% and 90% points. Its count includes its share of the bonds, so a formally empty shell has one too.", "Energies are from the valence-band top, and states are counted down to −12 eV, or −17 for Rb 4p, Zr 4d, Te 5s and Te 5p. A shell may have gaps between its marks, so its centre is a mean and needn't be a level. Weight in a distant band can pull a mark far out, and the centre too.", "The shares of the highest filled and the lowest empty state are means over any states that are degenerate with them. Those within 0.3 eV can differ, since a flatter band nearby can outweigh that state.", "The rest of the states lies in shells that aren't named, such as most elements' outer s, or in no orbital, as between the atoms. Most metals' empty p shells aren't projected on, so their neighbours' counts and shares take in part of that weight.", "These states are calculated without spin–orbit coupling, which would split Rb 4p and Te 5p.", "The remaining notes are on the crystal's structure and ground state.", "r²SCAN+rVV10 puts Cu's and Ag's filled d levels too high, so such a compound's gap is typically 0.6 to 1.1 eV too narrow, and can close."], "structure": {"cell": {"a": 6.181, "b": 14.718, "c": 6.178}, "sites": [["Rb", "4k", 0.25, 0.25, 0.2468], ["Cu", "2a", 0, 0, 0], ["Cu", "2c", 0.5, 0, 0.5], ["Zr", "2b", 0, 0.5, 0], ["Te", "8l", 0.2399, 0.1024, 0.7398]], "relaxed_in": "r²SCAN+rVV10", "starting_structure": "a calculated one, made by putting other elements into a structure from the Materials Project or the Crystallography Open Database and relaxing it with the learned potential PET-OMat"}, "values": {"filled_shells": {"Rb 4p": {"electrons_per_atom": 6.0, "centre_eV": -11.65, "lower_mark_eV": -11.9, "upper_mark_eV": -11.2}, "Cu 3d": {"electrons_per_atom": 9.8, "centre_eV": -2.14, "lower_mark_eV": -3.1, "upper_mark_eV": -1.0}, "Zr 4d": {"electrons_per_atom": 3.1, "centre_eV": -2.27, "lower_mark_eV": null, "upper_mark_eV": -0.8}, "Te 5s": {"electrons_per_atom": 1.8, "centre_eV": -10.84, "lower_mark_eV": -11.6, "upper_mark_eV": -8.8}, "Te 5p": {"electrons_per_atom": 4.7, "centre_eV": -2.41, "lower_mark_eV": -4.0, "upper_mark_eV": -0.6}}, "shares_within_0.3_eV_of_the_valence_band_top_percent": {"Te 5p": 68, "Cu 3d": 23, "Zr 4d": 5, "the rest": 3}, "shares_within_0.3_eV_of_the_conduction_band_bottom_percent": {"Zr 4d": 56, "Te 5p": 15, "Cu 3d": 2, "Te 5s": 2, "the rest": 25}, "shares_of_the_highest_filled_state_percent": {"Te 5p": 82, "Cu 3d": 16, "the rest": 2}, "shares_of_the_lowest_empty_state_percent": {"Zr 4d": 51, "Te 5p": 12, "Cu 3d": 1, "Te 5s": 1, "the rest": 35}}, "ground_state": {"method": "r²SCAN+rVV10", "program": "our DFT code", "energy_above_hull_meV_per_atom": 0, "magnetic_order": "none"}, "notes_on_the_results": {"notes": ["Part of Zr 4d lies far down, among the s bands, which pull its lower mark down to −6.7 eV, so that isn't given as a value.", "The highest energy at which Rb 4p holds most of the states is −11.37 eV, with no empty range between that and the next filled states."]}, "run_times": {"this_property": ["Our DFT code, r²SCAN+rVV10 single point with density of states (9 atoms, 100 k-points, 900-point k-mesh for the density of states): 29 s on 16 vCPUs (AMD EPYC)."]}}